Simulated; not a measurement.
{"property": "core-level binding energies and their shifts (XPS)", "surface": "hydroxylated α-Al₂O₃(0001), with 15.3 bridging OH per nm²", "species": "What this step leaves on the surface.", "step": "Co-reactant's ligand exchange, on hydroxylated α-Al₂O₃(0001), with 15.3 bridging OH per nm²: first HfCl₄ binds at O–H and loses Cl as HCl; and in this step H₂O replaces the grafted group's Cl with OH, releasing HCl", "equation": "O–HfCl₃* + H₂O → O–HfCl₂(OH)* + HCl", "notation": "A star marks what is bound to the surface. The atoms before a grafted atom count the surface's hydrogens that its ligands have taken, and it may be bonded to more.", "molecules": ["HfCl₄, hafnium tetrachloride", "H₂O, water", "HCl, hydrogen chloride"], "structure_from": "r²SCAN+rVV10 in our DFT code relaxed it, after a search with a learned potential. In that functional the step's energy is +0.39 eV, where a negative one is downhill. That doesn't show that the step occurs, and the product may have lower forms.", "series": ["Core levels after a step on several surfaces: first HfCl₄ binds at X–H and loses Cl as HCl; and in this step H₂O replaces the grafted group's Cl with OH, releasing HCl, changing the surface", "Core levels after a step on hydroxylated α-Al₂O₃(0001), with 15.3 bridging OH per nm²: first MCl₄ binds at O–H and loses Cl as HCl; and in this step H₂O replaces the grafted group's Cl with OH, releasing HCl, changing the central atom M", "Core levels after a step on hydroxylated α-Al₂O₃(0001), with 15.3 bridging OH per nm²: first HfL₄ binds at O–H and loses L as HL; and in this step H₂O replaces the grafted group's L with OH, releasing HL, changing the ligand L"], "slab": "The slab was cut from the bulk crystal, with 4 Al–O₃–Al layers, of which the lowest is held. Each outer Al was replaced by three H. Its back is bare and relaxed. Here its cell has 49 Al, 85 O, 21 H, Hf and 2 Cl in all, on 1.37 nm², which makes 0.73 of the added species per nm².", "definition": "A binding energy is the energy that takes one electron out of that atom's core shell, with the other electrons relaxed and the nuclei held, as in the main line of an X-ray photoelectron spectrum (XPS). It counts from the clean face's vacuum level, with the substrate's own lines held where they are on the clean face, as spectra are aligned in practice. A measured spectrum counts from the sample's Fermi level, and so lies several eV lower, so it's the distances between the lines here, the substrate's included, that compare with one. A shift is this line less the other, so that a positive one is a higher binding energy. Its initial-state part is the change in the depth of the shell's Kohn–Sham level without a hole, and its final-state part is the rest, which is negative where the hole is better screened. Satellites, multiplets and vibrations are left out.", "method": "Plane-wave PAW DFT in VASP 6.6.1, in r²SCAN, HSE06 and PBEsol, all on that one structure, with a cutoff of 450 eV, real-space projectors, Gaussian smearing of 0.05 eV, the Γ point, and the Coulomb kernel cut off across the vacuum. The PAW files are Al_GW, O, H, Hf_sv_GW and Cl_GW. Each energy is the difference of two self-consistent total energies, with and without the hole (ΔSCF). The hole is spherical and has no spin, and the rest of the core is frozen. The runs have no spin. The electron leaves the slab. Our own classical correction turns the thin slab, with a hole in every cell, into a thick solid with one hole. It treats the hole as a charge in a layered dielectric (after Komsa and Pasquarello, Phys. Rev. Lett. 110, 095505, 2013), whose permittivity is the slab's own answer to a field in r²SCAN. With a hole the bands' fillings are held, with few or no empty bands, so VASP's warnings of too few bands and of their order are expected. The energy is minimised until a step gains under 3 meV, or for at most 16 steps (twice, if those still gain over 30), in PBEsol from the ground state's orbitals, and then in each other functional from the last one's. That aims at the state which grows out of the ground state, though where the hole pulls an empty level down, electrons can drift into it. Charges are Bader's, from critic2, and count the hole's own. They're only a rough guide to a shift, since a hole makes its atom's basin swell, and the border between two atoms of one element moves easily. So a species' gain of Bader electrons overstates what the hole draws from the slab, most of all where its atom is bonded to the surface. A bond here is a distance within about 0.4 Å of the sum of two covalent radii.", "scale": "The calculation gives only differences, so each functional is made to match one measured line of each element, which no shift depends on: Hf 4f7/2 at 14.2 eV from the Fermi level in hafnium (as given by the X-Ray Data Booklet), with HSE06 made to match r²SCAN on HfCl4 gas instead; Cl 2p3/2 at 207.39 eV in HCl gas (as given by Beach, 1985); O 1s at 539.9 eV in H2O gas (as given by Ozaki et al., 2016); Al 2p3/2 at 72.7 eV from the Fermi level in aluminium (as given by Preobrajenski et al., 2021), with HSE06 made to match r²SCAN on AlCl3 gas instead. ", "known_errors": "Our lab check was on OH, water and small molecules on oxides, half of them on TiO₂. r²SCAN missed 14 measured shifts between two lines of one element in one sample by 0.30 eV on average, or 11% of their mean size (HSE06 by 0.31 eV and PBEsol by 0.29 eV), and by 1.1 at most, and had the right sign in 14 of the 14 of 0.2 eV or more. It missed 4 distances between lines of unlike elements by 0.34 eV on average, or 0.16% (HSE06 by 0.26 eV and PBEsol by 0.53 eV), and by 0.5 at most. That met our own marks. It had no case like this one, with such a species on this sort of substrate, so these values' errors may be larger. A transition metal's own line in a compound is less sure: r²SCAN missed 6 measured shifts of Ti, Cr, Fe and Co between gases by 0.45 eV on average, or 18% (HSE06 by 0.30 eV). The scale of Hf and Al is set in a metallic crystal, and carries over to other materials less well. On such scales r²SCAN's binding energies of gases were off from measurements by -0.1 to +0.1 eV for Sn, -1.2 to -0.3 eV for Ti, -1.1 to -0.3 eV for Cr, +0.3 to +0.4 eV for Fe and +0.2 to +0.9 eV for Co (at most 0.3%), and no other element was tested. A distance between such a line and another element's has that error too, and shifts between like compounds should be surer. On the molecules by which we chose the PAW files, r²SCAN's shifts differed on average from those of all-electron PySCF, whose whole core relaxes, by 0.04 eV for Hf (2%; 3 molecules; 0.25 eV in the final-state part alone), 0.09 eV for Cl (3%; 7 molecules; 0.03 eV in the final-state part alone), 0.03 eV for O (2%; 8 molecules; 0.05 eV in the final-state part alone) and 0.15 eV for Al (6%; 6 molecules; 0.09 eV in the final-state part alone). In tests on a few insulators and semiconductors, a line moved by 0.03 eV on average and 0.16 at most with the holes twice as far apart, at the same coverage (21 holes, in PBEsol); by 0.03 eV on average and 0.10 at most with a thicker slab (9 holes, in PBEsol); by 0.01 eV on average and 0.08 at most with a finer k-mesh (15 holes, in PBEsol); by 0.03 eV on average and 0.13 at most with a cutoff of 600 eV and exact projectors (9 holes, in r²SCAN). Between our thin slabs of one compound, the distance of the substrate's own lines from each other varies by up to about 0.4 eV (0.7 in SrTiO₃). No shift of a surface species from a free molecule was checked against measurements, and such a one also has the error of the face's vacuum level. The lines are for this coverage, and include the field of the species in the other cells. In three PBEsol tests outside metals, a quarter of the coverage moved a line by 0.14 to 0.37 eV, or 14 to 27% of the species' change to the vacuum level. A line also depends on its structure: bonds 0.02 Å shorter moved one molecule's Hf 4f by 0.22 eV.", "substrate": {"about": "Its own lines are of a hole on one atom near the clean slab's middle, which is only 4 Å under its outermost atoms, moved by their initial-state shifts to the mean of that element's atoms there.", "binding_energy_eV": {"Al 2p3/2": {"r²SCAN": 77.52, "HSE06": 77.42, "PBEsol": 77.28}, "O 1s": {"r²SCAN": 534.24, "HSE06": 534.16, "PBEsol": 534.34}}, "standard_deviation_of_those_atoms'_levels_in_r²SCAN_eV": {"Al": 0.13, "O": 0.04}, "electronic_permittivity_in_the_slab's_middle_in_r²SCAN": 3.1, "change_of_the_vacuum_level_from_the_clean_face's_in_r²SCAN_eV": 1.09}, "lines": [{"line": "Hf 4f7/2", "atom": "Hf1", "which_is": "Hf in Cl2HHfO, bonded to O and 2 Cl, and to 3 O of the surface", "atoms_like_it_with_itself": 1, "bond_lengths_ang": {"O": [1.97], "Cl": [2.43, 2.46], "surface O": [1.98, 2.2, 2.3]}, "height_over_the_clean_face's_outermost_heavy_atom_ang": 1.6, "binding_energy_eV": {"r²SCAN": 20.9, "HSE06": 20.88, "PBEsol": 20.51}, "shifts": [{"from": "free HfCl4's Hf bonded to 4 Cl", "eV": {"r²SCAN": -3.36, "HSE06": -3.38, "PBEsol": -3.38}, "initial-state_part_in_r²SCAN_eV": -2.63, "final-state_part_in_r²SCAN_eV": -0.73}], "in_r²SCAN": {"bader_charge_without_and_with_the_hole_e": [2.58, 2.68], "species'_gain_of_bader_electrons_with_the_hole": 0.39, "correction_for_the_hole's_images_already_included_eV": 2.41}}, {"line": "Cl 2p3/2", "atom": "Cl2", "which_is": "Cl in Cl2HHfO, bonded to Hf", "atoms_like_it_with_itself": 1, "bond_lengths_ang": {"Hf": [2.46]}, "hydrogen_bonds": ["accepted from O, 2.40 Å from the H"], "height_over_the_clean_face's_outermost_heavy_atom_ang": 2.8, "binding_energy_eV": {"r²SCAN": 202.56, "HSE06": 202.55, "PBEsol": 202.6}, "shifts": [{"from": "free HfCl4's Cl bonded to Hf", "eV": {"r²SCAN": -3.57, "HSE06": -3.6, "PBEsol": -3.54}, "initial-state_part_in_r²SCAN_eV": -2.77, "final-state_part_in_r²SCAN_eV": -0.8}], "in_r²SCAN": {"bader_charge_without_and_with_the_hole_e": [-0.71, 0.06], "species'_gain_of_bader_electrons_with_the_hole": 0.18, "correction_for_the_hole's_images_already_included_eV": 2.52}}, {"line": "Cl 2p3/2", "atom": "Cl3", "which_is": "Cl in Cl2HHfO, bonded to Hf", "atoms_like_it_with_itself": 1, "bond_lengths_ang": {"Hf": [2.43]}, "hydrogen_bonds": ["accepted from O, 2.29 Å from the H"], "height_over_the_clean_face's_outermost_heavy_atom_ang": 2.8, "binding_energy_eV": {"r²SCAN": 203.04, "HSE06": 203.03, "PBEsol": 203.07}, "shifts": [{"from": "free HfCl4's Cl bonded to Hf", "eV": {"r²SCAN": -3.09, "HSE06": -3.12, "PBEsol": -3.07}, "initial-state_part_in_r²SCAN_eV": -2.32, "final-state_part_in_r²SCAN_eV": -0.77}], "in_r²SCAN": {"bader_charge_without_and_with_the_hole_e": [-0.7, 0.07], "species'_gain_of_bader_electrons_with_the_hole": 0.17, "correction_for_the_hole's_images_already_included_eV": 2.54}}, {"line": "O 1s", "atom": "O4", "which_is": "O in Cl2HHfO, bonded to H and Hf", "atoms_like_it_with_itself": 1, "bond_lengths_ang": {"H": [0.96], "Hf": [1.97]}, "hydrogen_bonds": ["accepted from O, 2.00 Å from the H"], "height_over_the_clean_face's_outermost_heavy_atom_ang": 2.4, "binding_energy_eV": {"r²SCAN": 535.8, "HSE06": 535.75, "PBEsol": 535.83}, "shifts": [{"from": "the substrate's own line", "eV": {"r²SCAN": 1.56, "HSE06": 1.59, "PBEsol": 1.49}, "initial-state_part_in_r²SCAN_eV": 1.01, "final-state_part_in_r²SCAN_eV": 0.55}, {"from": "free H2O's O bonded to 2 H", "eV": {"r²SCAN": -4.1, "HSE06": -4.15, "PBEsol": -4.07}, "initial-state_part_in_r²SCAN_eV": -1.31, "final-state_part_in_r²SCAN_eV": -2.79}], "in_r²SCAN": {"bader_charge_without_and_with_the_hole_e": [-1.29, -0.77], "species'_gain_of_bader_electrons_with_the_hole": 0.19, "correction_for_the_hole's_images_already_included_eV": 2.51}}, {"line": "O 1s", "atom": "O5", "which_is": "surface O bonded to H and 2 Al, and to Hf of the species", "atoms_like_it_with_itself": 1, "bond_lengths_ang": {"H": [0.98], "Al": [1.85, 2.06], "species Hf": [2.3]}, "hydrogen_bonds": ["donated to O, 2.04 Å from the H", "donated to O, 2.09 Å from the H"], "height_over_the_clean_face's_outermost_heavy_atom_ang": 0.0, "binding_energy_eV": {"r²SCAN": 535.93, "HSE06": 535.88, "PBEsol": 535.89}, "shifts": [{"from": "the substrate's own line", "eV": {"r²SCAN": 1.69, "HSE06": 1.72, "PBEsol": 1.55}, "initial-state_part_in_r²SCAN_eV": 1.2, "final-state_part_in_r²SCAN_eV": 0.49}], "in_r²SCAN": {"bader_charge_without_and_with_the_hole_e": [-1.5, -0.93], "correction_for_the_hole's_images_already_included_eV": 2.24}}, {"line": "O 1s", "atom": "O6", "which_is": "surface O bonded to H and 2 Al, and to Hf of the species", "atoms_like_it_with_itself": 1, "bond_lengths_ang": {"H": [0.98], "Al": [1.88, 2.03], "species Hf": [2.2]}, "hydrogen_bonds": ["donated to O, 2.07 Å from the H", "donated to O, 2.03 Å from the H"], "height_over_the_clean_face's_outermost_heavy_atom_ang": 0.0, "binding_energy_eV": {"r²SCAN": 536.28, "HSE06": 536.23, "PBEsol": 536.24}, "shifts": [{"from": "the substrate's own line", "eV": {"r²SCAN": 2.04, "HSE06": 2.07, "PBEsol": 1.9}, "initial-state_part_in_r²SCAN_eV": 1.6, "final-state_part_in_r²SCAN_eV": 0.44}], "in_r²SCAN": {"bader_charge_without_and_with_the_hole_e": [-1.49, -0.94], "correction_for_the_hole's_images_already_included_eV": 2.24}}, {"line": "O 1s", "atom": "O7", "which_is": "surface O bonded to 2 Al, and to Hf of the species", "atoms_like_it_with_itself": 1, "bond_lengths_ang": {"Al": [1.82, 1.94], "species Hf": [1.98]}, "hydrogen_bonds": ["accepted from O, 2.20 Å from the H"], "height_over_the_clean_face's_outermost_heavy_atom_ang": 0.0, "binding_energy_eV": {"r²SCAN": 534.11, "HSE06": 534.05, "PBEsol": 534.24}, "shifts": [{"from": "the substrate's own line", "eV": {"r²SCAN": -0.13, "HSE06": -0.1, "PBEsol": -0.1}, "initial-state_part_in_r²SCAN_eV": 0.02, "final-state_part_in_r²SCAN_eV": -0.15}], "in_r²SCAN": {"bader_charge_without_and_with_the_hole_e": [-1.47, -0.86], "correction_for_the_hole's_images_already_included_eV": 2.27}}], "agreement_of_the_functionals": {"shifts_whose_sign_they_agree_on": 8, "shifts_whose_sign_they_disagree_on": 0, "their_mean_span": "0.09 eV, or 4% of the shifts' mean size"}, "clean_face's_top_atoms'_binding_energies_in_r²SCAN_eV": ["O bonded to H and 2 Al, 0.0 Å deep: 535.89", "O bonded to 4 Al, 2.2 Å deep: 534.48"], "structure": {"about": "In Å, with z along the outward normal. The atoms with lines are numbered, and the rest of the species and the slab's nearest atoms follow.", "cell_ang": [[12.576, 0.0, 0.0], [-6.288, 10.891, 0.0], [0.0, 0.0, 20.0]], "atoms": ["Hf1 0.00 0.00 0.00", "Cl2 1.74 1.25 1.20", "Cl3 -1.91 0.80 1.27", "O4 0.36 -1.74 0.84", "O5 -0.11 1.71 -1.54", "O6 1.51 -0.27 -1.58", "O7 -0.98 -0.64 -1.59", "H 0.71 -1.88 1.73", "H -1.01 2.09 -1.56", "H 2.28 0.34 -1.55", "Al -2.54 -0.31 -2.48", "Al 1.03 2.85 -2.47", "Al 1.92 -1.85 -2.50", "Al 0.10 0.23 -2.95", "H 0.81 -2.95 -0.68", "H -1.31 -2.82 -1.55", "H -3.03 1.18 -0.69", "H 2.65 2.39 -0.71", "O -1.46 0.68 -3.77", "O 0.54 -1.36 -3.76", "O 1.30 1.38 -3.74", "H -3.27 -1.69 -0.74", "O 3.03 -0.88 -3.72", "O -0.36 3.29 -3.72", "O -2.93 1.25 -1.65", "O -2.27 -1.73 -3.73", "O 2.55 2.35 -1.66", "O 0.62 4.37 -1.59", "O 0.76 -2.93 -1.65", "O -3.66 -1.41 -1.57", "O 3.44 -2.28 -1.63", "O -1.91 3.92 -1.62"]}, "run_times": ["the ground state of a slab in VASP, in PBEsol and then r²SCAN and then HSE06, with its answer to a field (158 atoms): 1,895 s on 16 vCPUs (AMD EPYC).", "a core hole of a slab in VASP, in PBEsol and then r²SCAN and then HSE06, 7 runs (158 atoms): 802 to 1,651 s each on 16 vCPUs (AMD EPYC, Intel Xeon)."]}